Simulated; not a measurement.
{"formula": "YIrAl11", "space_group": "C2/m", "property": "Mössbauer parameters", "of": {"nucleus": "193Ir"}, "method": {"name": "r²SCAN", "program": "dft", "known_error": "These runs use's own PAW data, which differ from the ground state's."}, "notes": ["Spin–orbit coupling is left out, which can move the gradients at and beside Ir. In our tests it moved some heavy elements' by next to nothing, and Bi's in Bi₂Se₃ by over half."], "values": {"sites": {"Ir": {"isomer_shift_mm_per_s": 0.41, "quadrupole_splitting_mm_per_s": 0.81, "Vzz_1e21_V_per_m2": 5.21, "asymmetry": 0.24, "Vzz_axis": "at 60° to its shortest bond (to Al)"}}}, "structure": {"cell": {"a": 5.169, "b": 12.592, "c": 7.09, "beta": 110.33}, "sites": [["Y", "2a", 0, 0, 0], ["Ir", "2d", 0, 0.5, 0.5], ["Al", "2c", 0, 0, 0.5], ["Al", "4e", 0.25, 0.25, 0], ["Al", "8j", 0.1086, 0.3913, 0.2247], ["Al", "8j", 0.1816, 0.1745, 0.3578]], "relaxed_in": "r²SCAN", "starting_structure": "a guess, made by putting other elements into a known structure and scaling its cell"}, "ground_state": {"method": "r²SCAN", "program": "dft", "energy_above_hull_meV_per_atom": 75, "magnetic_order": "none"}, "notes_on_the_results": {"notes": ["The parameters are for atoms at rest. Velocities are for the γ ray of 73 keV. The splitting has the sign of eQVzz, for the ground level's tabulated quadrupole moment Q of +751 mb (Stone, IAEA, INDC(NDS)-0833, 2021).", "By Löwdin's projections in the DFT code, Ir's d orbitals hold 8.20 electrons, and dxy + dx²−y² − (dxz + dyz)/2 − dz² is −0.07, with z along the axis of Vzz. These counts move charge from anions to cations, so they compare only between sites with like neighbours, and to about 0.03 electron. A positive imbalance makes Vzz more positive, but uneven p orbitals, which aren't counted, often outweigh it.", "The isomer shift is against Ir metal, from the density at the nucleus by a straight line that is fitted to the measured shifts of 7 sites. So few sites make the known error itself unsure, and five of them are complex ions, which we calculated in salts of our own choice."]}, "run_times": {"this_property": ["r²SCAN single point with electric field gradients (13 atoms, 900 k-points): 1.9 min on 4 vCPUs (Intel Xeon).", "r²SCAN single point with electric field gradients on a coarser k-mesh as a check (13 atoms, 450 k-points): 55 s on 4 vCPUs (Intel Xeon).", "r²SCAN single point (13 atoms, 450 k-points): 11 s on 16 vCPUs (AMD EPYC).", "Together these used 14 vCPU-minutes."]}}